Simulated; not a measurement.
{"formula": "RbGdCdTe3", "space_group": "Cmcm", "property": "magnetic ground state among collinear orders", "method": {"name": "r²SCAN+rVV10", "program": "dft", "known_error": "On compounds whose moments are Gd's in our tests, it told rightly whether a magnet has a net moment or is an antiferromagnet in 74 of 88, and gave a net moment to 14 of the 68 antiferromagnets. Its competing phases and elements may have used any of our builds. Put on one zero, their energies agreed within 0.13 meV per atom in nine of ten, but about one magnetic run in fifty ended in another state."}, "notes": ["The moments are spins alone, and a site's is that within a sphere whose radius is about 0.4 of its atom's shortest bond.", "The values with spin–orbit coupling rest on a further run, with no atom moved and the spins started along c. All the others leave it out.", "The gap in r²SCAN+rVV10 is typically 20 to 30% too narrow, by our tests.", "With spin–orbit coupling a gap in r²SCAN+rVV10 is usually too narrow, so it needn't be nearer the real one than the gap without."], "caution": "Some of these results are doubtful; see the notes after them.", "values": {"magnetic_order": "antiferromagnetic", "kind_of_order_is_decided_in_this_method": true, "net_moment_μB_per_formula_unit": 0.0, "site_moments_μB": {"Gd": [7.02, -7.02]}, "with_spin_orbit": {"sizes_of_spin_moments_μB": {"Gd": 7.0}}, "without_it_on_the_same_k_points": {"sizes_of_spin_moments_μB": {"Gd": 7.02}}, "list_of_orders": [{"order": "the ground state's order (spins opposed in all of the Gd–Gd pairs at 4.51 Å, all at 5.90 Å and half at 8.31 Å)", "energy_meV_per_magnetic_atom": -1.8}, {"order": "spins opposed in all of the Gd–Gd pairs at 4.51 Å, half at 5.90 Å and half at 8.31 Å", "energy_meV_per_magnetic_atom": -1.2}, {"order": "spins opposed in none of the Gd–Gd pairs at 4.51 Å, all at 5.90 Å and all at 8.31 Å", "energy_meV_per_magnetic_atom": -0.9}, {"order": "spins opposed in all of the Gd–Gd pairs at 4.51 Å, none at 5.90 Å and half at 8.31 Å", "energy_meV_per_magnetic_atom": -0.9}, {"order": "parallel spins", "energy_meV_per_magnetic_atom": 0}]}, "structure": {"cell": {"a": 4.511, "b": 15.987, "c": 11.807}, "sites": [["Rb", "4c", 0, 0.2486, 0.25], ["Gd", "4a", 0, 0, 0], ["Cd", "4c", 0, 0.5385, 0.25], ["Te", "4c", 0, 0.9286, 0.25], ["Te", "8f", 0, 0.3689, 0.5498]], "relaxed_in": "r²SCAN+rVV10", "starting_structure": "a calculated one, made by putting other elements into a structure from the Materials Project or the Crystallography Open Database and relaxing it with the learned potential PET-OMat"}, "ground_state": {"method": "r²SCAN+rVV10", "program": "dft", "energy_above_hull_meV_per_atom": 0}, "notes_on_the_results": {"notes": ["By their coarse meshes of k-points, the list's energies can be several meV off.", "Spins are opposed in all of the Gd–Gd pairs at 4.51 Å and in all at 5.90 Å. The spins form alternating (112) layers, 3.5 Å apart.", "This is the lowest state found from nine collinear starts. The list's distances and energies, per Gd, are from rougher runs with fewer k-points, on the structure relaxed from parallel spins. With the full k-points, and relaxed only where that promised a gain, this state lies 1.3 meV per Gd below parallel spins. Relaxing this order promised next to no gain, so its structure is the one to which the parallel start relaxed. The list leaves out further states, from −0.9 up.", "The ground state's band edges weren't searched for again with spin–orbit coupling, so its gap with that may be too wide."]}}